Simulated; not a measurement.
{"formula": "CuTaS3", "space_group": "Pnma", "property": "lattice thermal conductivity", "of": {"temperature_K": 300}, "method": {"name": "the phonons' Boltzmann equation with three-phonon, four-phonon and isotope scattering, and wave-like tunnelling between branches, on forces from r²SCAN", "program": "The DFT code, phono3py 4.13 and FourPhonon 1.3, with our own scripts for the force constants", "known_error": "In our test of r²SCAN near 300 K on 44 crystals that are bonded in three dimensions, it lay typically 13% above single crystals' measured values and 50% above polycrystals', and one in ten was off by a factor of 2."}, "notes": ["The conductivity is a mean over directions, for the perfect lattice as it is at 0 K, whether or not that survives to this temperature.", "The force constants were fitted to the forces in 70 randomly displaced supercells, with Born charges found by perturbation theory with r²SCAN.", "The strongest bonds set the cubic forces' share, which says little of a loosely held atom.", "The carriers' medians are weighted by the heat that each mode carries, and that of the free path needn't be the product of the other two. These medians follow whichever modes still carry the heat, so more scattering can raise them.", "The carriers' speed along a direction is only its part that way, and the figures that name no direction are of the mean.", "Branches are counted from the lowest at each wavevector.", "The phonons' mesh has 325 wavevectors, and a listed mode's share of the heat is that of all its equivalent wavevectors together. The modes nearest Γ also stand for the longer waves that the mesh misses, so their shares, and those of the lowest frequencies, depend on the mesh.", "Tunnelling between branches is in the conductivity, and is left out of the shares of the heat and of the medians.", "The grains' walls are taken to scatter every phonon. The values by axis within one grain include tunnelling.", "An element's sites are numbered in the order in which the structure lists them.", "Wavevectors q are in the reciprocal axes of the conventional cell.", "The values leave out spin–orbit coupling.", "The remaining notes are on the crystal's structure and ground state.", "r²SCAN puts Cu's and Ag's filled d levels too high, so such a compound's gap is typically 0.6 to 1.1 eV too narrow, and can close."], "values": {"conductivity_W_per_m_K": 7.6, "conductivity_by_axis_W_per_m_K": {"a": 3.8, "b": 15, "c": 4.0}, "isotopically_pure_conductivity_W_per_m_K": 7.7, "conductivity_in_100_nm_grains_W_per_m_K": 3.8, "conductivity_by_axis_within_one_100_nm_grain_W_per_m_K": {"a": 1.6, "b": 8.3, "c": 1.6}, "frequency_below_which_heat_is_carried_in_100_nm_grains_cm-1": {"50%": 54, "90%": 126}, "percent_of_heat_by_the_lowest_three_branches_in_100_nm_grains": 39, "lattice_thermal_diffusivity_mm2_per_s": 4.1, "isochoric_heat_capacity_MJ_per_m3_K": 1.86, "heat_carriers": {"median_free_path_nm": 98, "median_speed_km_per_s": 2.2, "median_lifetime_ps": 43, "percent_of_heat_capacity_that_carries_half_the_heat": 0.77}, "heat_carriers_along_the_best_direction": {"median_speed_km_per_s": 2.2, "median_lifetime_ps": 32, "percent_of_heat_capacity_that_carries_half_the_heat": 0.88}, "heat_carriers_along_the_worst_direction": {"median_speed_km_per_s": 1.6, "median_lifetime_ps": 57, "percent_of_heat_capacity_that_carries_half_the_heat": 0.15}, "frequency_below_which_heat_is_carried_cm-1": {"50%": 40, "90%": 89}, "percent_of_heat_by_frequency_cm-1": {"0 to 20": 17, "20 to 40": 29, "40 to 60": 28, "60 to 80": 12, "80 to 100": 5, "100 to 120": 3, "120 to 140": 1, "over 140": 4}, "percent_of_heat_by_branch": {"1": 24, "2": 19, "3": 9, "4": 17, "5": 7, "6": 3, "7 to 60": 20}, "modes_that_carry_the_most_heat": [{"branch": 4, "at": "q = (0, 1/13, 1/5)", "equivalent_wavevectors": 4, "frequency_cm-1": 40, "speed_km_per_s": 4.4, "lifetime_ps": 82, "percent_of_heat": 4.4}, {"branch": 4, "at": "q = (0, 1/13, 0)", "equivalent_wavevectors": 2, "frequency_cm-1": 38, "speed_km_per_s": 4.6, "lifetime_ps": 100, "percent_of_heat": 3.9}, {"branch": 4, "at": "q = (1/5, 1/13, 0)", "equivalent_wavevectors": 4, "frequency_cm-1": 42, "speed_km_per_s": 4.3, "lifetime_ps": 66, "percent_of_heat": 3.6}, {"branch": 2, "at": "q = (0, 1/13, 0)", "equivalent_wavevectors": 2, "frequency_cm-1": 15, "speed_km_per_s": 2.3, "lifetime_ps": 280, "percent_of_heat": 2.6}, {"branch": 1, "at": "q = (1/5, 1/13, 1/5)", "equivalent_wavevectors": 8, "frequency_cm-1": 22, "speed_km_per_s": 2.1, "lifetime_ps": 120, "percent_of_heat": 2.5}, {"branch": 2, "at": "q = (0, 0, 1/5)", "equivalent_wavevectors": 2, "frequency_cm-1": 14, "speed_km_per_s": 2.4, "lifetime_ps": 280, "percent_of_heat": 2.0}, {"branch": 1, "at": "q = (0, 0, 1/5)", "equivalent_wavevectors": 2, "frequency_cm-1": 11, "speed_km_per_s": 1.9, "lifetime_ps": 410, "percent_of_heat": 1.9}, {"branch": 2, "at": "q = (1/5, 0, 0)", "equivalent_wavevectors": 2, "frequency_cm-1": 17, "speed_km_per_s": 2.5, "lifetime_ps": 180, "percent_of_heat": 1.8}], "heat_capacity_weighted_anharmonic_linewidth_percent_of_frequency": 1.8, "cubic_forces_at_classical_thermal_displacements_percent_of_harmonic": 18, "four_phonon_percent_of_heat_carrying_phonons_scattering": 6, "tunnelling_percent_of_conductivity": 1}, "structure": {"cell": {"a": 9.555, "b": 3.509, "c": 11.871}, "sites": [["Cu", "4c", 0.2289, 0.25, 0.2138], ["Ta", "4c", 0.3937, 0.25, 0.8679], ["S", "4c", 0.2765, 0.25, 0.4011], ["S", "4c", 0.4196, 0.25, 0.0985], ["S", "4c", 0.4164, 0.25, 0.6765]], "relaxed_in": "r²SCAN", "starting_structure": "a measured one from the Crystallography Open Database"}, "ground_state": {"method": "r²SCAN", "program": "dft", "energy_above_hull_meV_per_atom": 0, "magnetic_order": "none"}, "notes_on_the_results": {"notes": ["The conductivity would be 6% higher without four-phonon scattering, and 2% lower in the relaxation-time approximation.", "Our own correction for the longest sound waves, which phono3py's mesh samples poorly, gives 15% of the conductivity.", "By the fitted force constants, the lowest optical mode at Γ is 31 cm⁻¹, with 50% of its kinetic energy on Ta, 25% on Cu and 25% on S (11% on S3 and 11% on S1); and the lowest mode of the waves that double the cell, at q = (0, 0, 1/2), is 26 cm⁻¹, moving the atoms mostly along b, with 57% of its kinetic energy on Ta, 26% on S and 18% on Cu. Under 40 cm⁻¹ the fit can be off by tens of cm⁻¹, and can hide a weak instability. A mode can be low because its atoms are heavy, so these shares needn't show which atom is held most loosely.", "A separate calculation of its harmonic spectrum, by frozen waves, found no imaginary mode at its own wavevectors."]}, "run_times": {"this_property": ["Drawing of randomly displaced supercells: 2 s on 4 vCPUs (AMD EPYC).", "r²SCAN single point, 74 runs: from 15 s (60 atoms, 2×2×2 k-mesh) to 88 s (100 atoms, 12 k-points) on 16 vCPUs, summing to 35 min.", "r²SCAN DFPT permittivity and Born charges with their ground state (20 atoms, 96 k-points, 480-point k-mesh for the density and further k-points of its own for the field's response): 5.1 min on 16 vCPUs (AMD EPYC).", "phono3py and FourPhonon, phonon Boltzmann transport with three-phonon scattering and randomly sampled four-phonon processes, after a fit of force constants to given forces (20 atoms, 325 three-phonon q-points): 4.1 min on 16 vCPUs (AMD EPYC).", "Together these used 12 vCPU-hours."]}}